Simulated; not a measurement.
{"formula": "LaZnAsO", "space_group": "P4/nmm", "property": "point defect", "of": {"defect": "Al on Zn's site"}, "method": {"name": "HSE06 supercell at one k-point, with the atoms held where r²SCAN left them after a search in PBEsol, and corrected for its size", "program": "VASP 6.6.1, with our DFT code for the band gap and the permittivities, and pydefect 0.10.1 for the correction", "known_error": "Twenty donors' levels were 0.13 eV from measured ones on average, but the eight deeper than 0.1 eV were 0.3 off and the worst 1.2."}, "notes": ["Charges from +1 to −1 were calculated, in a supercell of 64 atoms whose images lie 11.6 Å apart. There, at one mean-value k-point, away from Γ, VASP relaxed eight defect structures with PBEsol, and then, with r²SCAN, the best at each charge that the defect held. A relaxation stops, often at its first step in the second functional, once it is predicted to gain under 4 meV more in the first or 8 meV in the second, and that gain is counted. One that runs out of steps may have up to 50 meV left. The size correction (after Kumagai and Oba) uses a static permittivity of 20 to 26 by axis.", "Only the nearest neighbours are listed, so longer bonds may be left out.", "A shallow level's depth isn't the hybrid's own, since the model takes its mass and permittivity from the study in r²SCAN."], "caution": "Some of these results are doubtful; see the notes after them.", "structure": {"origin_choice": 2, "cell": {"a": 4.09, "c": 9.109}, "sites": [["La", "2c", 0.25, 0.25, 0.3662], ["Zn", "2a", 0.75, 0.25, 0], ["As", "2c", 0.25, 0.25, 0.8314], ["O", "2b", 0.75, 0.25, 0.5]], "relaxed_in": "r²SCAN", "starting_structure": "a calculated one from the Materials Project"}, "values": {"host_band_gap_eV": 1.31, "stable_charges": [1, 0], "transition_levels": [{"charges": "+1/0", "above_valence_band_eV": 1.31, "below_conduction_band_eV": 0.0, "kind": "shallow donor"}]}, "ground_state": {"method": "r²SCAN", "program": "our DFT code", "energy_above_hull_meV_per_atom": 0, "magnetic_order": "none"}, "notes_on_the_results": {"notes": ["VASP then ran HSE06 on two of the defect's structures and on the perfect cell, with the atoms held. Those are the states that were stable in r²SCAN or might become so, and the hybrid hasn't tested any other charge. The valence-band top is the perfect cell's highest level, moved by r²SCAN's step from its k-point to the true top, and the gap of 1.3 eV is HSE06's by our DFT code.", "As the Fermi level rises through the gap, the defect's charge goes from +1 to 0. (+1/0) is shallow: no deeper state of its electron was found, and a hydrogen-like model with a calculated band mass of 0.25 free-electron masses binds it by under 0.01 eV. No negative state was found to be stable in the gap.", "Counting from the valence-band top, the study from r²SCAN's energies, in the same gap, has (+1/0) shallow, under 0.01 eV from the conduction-band bottom by a hydrogen-like model.", "At a charge of +1, it has 4 As at 2.50 Å and 4 Zn at 2.95 Å, where Zn had 4 As at 2.56 Å and 4 Zn at 2.89 Å.", "In HSE06 some of the charge is in a band at a charge of 0, so that state is left out.", "At a charge of −1 the extra electrons spread widely from each of the search's usual starting structures that settled in PBEsol, whose conduction band lies too low. So three distorted starting structures were relaxed again at a k-point where that band lies 0.68 eV higher. None gave a settled structure with those electrons localised in the gap. A DX centre isn't ruled out.", "These further numbers aren't settled. A state at a charge of 0 isn't counted, since some of the charge is in a band. If it is counted, then by HSE06's own states, at +1 and 0, (+1/0) lies 0.19 eV inside the conduction band. The energy of so spread an electron depends on the cell. At its one k-point, the perfect crystal's lowest empty level lies 0.50 eV above the conduction-band bottom, and the electron gains up to 0.11 eV by exchange with itself.", "The remaining notes are on the crystal's structure and ground state.", "At its size, the gap in r²SCAN is typically 20 to 40% too narrow, by our tests, and can be under half the real one."]}, "run_times": {"this_property": ["Our DFT code, r²SCAN single point (8 atoms, 64 k-points): 7 s on 4 vCPUs (AMD EPYC).", "Our DFT code, HSE06 single point with band energies (8 atoms, 147 k-points, bands at 3 k-points): 74 s on 16 vCPUs (AMD EPYC).", "Our DFT code, r²SCAN single point with band energies (8 atoms, 128 k-points, bands at 4 k-points): 8 s on 4 vCPUs (AMD EPYC).", "Our DFT code, r²SCAN DFPT Γ-point phonons, permittivity and Born charges with their ground state (8 atoms, 144 k-points, 1,152-point k-mesh for the density and further k-points of its own for the field's response): 57 s on 16 vCPUs (AMD EPYC).", "pydefect, finite-size charge corrections, 8 runs: 2 to 3 s each on 4 vCPUs (AMD EPYC), summing to 17 s.", "Its runs, timed or not, include those on the perfect crystal, and the semilocal search for the defect's structures."]}}